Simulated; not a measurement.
{"formula": "Ni(VO)2(PO4)2", "space_group": "P2_1/c", "property": "magnetic ground state among collinear orders", "method": {"name": "r²SCAN+U (U = 2.4 eV on Ni and 1 eV on V)", "program": "dft", "known_error": "On oxides and halides with a U in our tests, it told rightly whether a magnet has a net moment or is an antiferromagnet in 158 of 184, missed measured ordered moments by 0.3 μB on average, and gave an order to 10 of 11 that really have none. Its competing phases and elements may have used one too. Put on one zero, their energies agreed within 0.13 meV per atom in nine of ten, but about one magnetic run in fifty ended in another state."}, "notes": ["The moments are spins alone, and a site's is that within a sphere whose radius is about 0.4 of its atom's shortest bond.", "A label such as O2 counts that element's sites, in the structure's order.", "In our tests on oxides, the gap in r²SCAN with a U missed measured ones by 0.5 eV on average, and was about as often too wide as too narrow."], "caution": "Some of these results are doubtful; see the notes after them.", "values": {"magnetic_order": "antiferromagnetic", "kind_of_order_is_decided_in_this_method": true, "net_moment_μB_per_formula_unit": 0.0, "site_moments_μB": {"Ni": [1.7, -1.7], "V": [0.75, -0.75], "O2": [0.03, -0.03], "O3": [0.07, -0.07]}, "list_of_orders": [{"order": "the ground state's order (spins opposed in none of the Ni–V pairs at 2.88 Å and all of the V–V pairs at 4.58 Å)", "energy_meV_per_magnetic_atom": -1.3}, {"order": "spins opposed in all of the Ni–V pairs at 2.88 Å and all of the V–V pairs at 4.58 Å", "energy_meV_per_magnetic_atom": -0.2}, {"order": "parallel spins", "energy_meV_per_magnetic_atom": 0}, {"order": "Ni opposed to V (spins opposed in all of the Ni–V pairs at 2.88 Å and none of the V–V pairs at 4.58 Å)", "energy_meV_per_magnetic_atom": 11.2}]}, "structure": {"cell": {"a": 7.278, "b": 7.261, "c": 7.362, "beta": 120.01}, "sites": [["Ni", "2a", 0, 0, 0], ["V", "4e", 0.2596, 0.2226, 0.4589], ["P", "4e", 0.252, 0.6244, 0.2502], ["O", "4e", 0.0552, 0.7478, 0.6469], ["O", "4e", 0.2247, 0.0018, 0.9056], ["O", "4e", 0.231, 0.1576, 0.2307], ["O", "4e", 0.2651, 0.5081, 0.0861], ["O", "4e", 0.4429, 0.7493, 0.8626]], "relaxed_in": "r²SCAN+U (U = 2.4 eV on Ni and 1 eV on V)", "starting_structure": "a calculated one from the Materials Project"}, "ground_state": {"method": "r²SCAN+U", "program": "dft", "energy_above_hull_meV_per_atom": 0}, "notes_on_the_results": {"notes": ["By their coarse meshes of k-points, the list's energies can be several meV off.", "Spins are parallel out to 3.70 Å, and opposed in all of the V–V pairs at 4.58 Å and in none at 5.03 Å. The spins form (100) layers 1.6 to 3.0 Å apart, three up and three down.", "This is the lowest state found from 20 collinear starts. The list's distances and energies, per Ni or V atom, are from rougher runs with fewer k-points, on the structure relaxed from parallel spins. With the full k-points, and relaxed only where that promised a gain, this state lies 1.3 meV per Ni or V atom below parallel spins. Relaxing this order promised next to no gain, so its structure is the one to which the parallel start relaxed. The list leaves out further states, from +0.2 up.", "The electrons with a U may settle in several states, and this is the lowest that a search found in this cell."]}}